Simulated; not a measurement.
{"formula": "Li2YScS4", "space_group": "P2/m", "property": "electric field gradients and quadrupole couplings", "method": {"name": "r²SCAN", "program": "dft", "known_error": "In our tests on 74 crystals, 83 quadrupole couplings of various elements lay typically 10% from the measured ones, and within 25% four times in five, though small ones can be far off."}, "notes": ["The gradients are for atoms at rest. Vzz is the tensor's principal value of largest size. A coupling is the size of eQVzz/h, for the isotope's tabulated quadrupole moment Q (Stone, IAEA, INDC(NDS)-0833, 2021). A site's number counts its element's sites in the structure's order.", "The remaining notes are on the crystal's structure and ground state.", "The gap in r²SCAN is typically 20 to 30% too narrow, by our tests."], "values": {"sites": {"Li1": {"Vzz_1e21_V_per_m2": 0.02, "asymmetry": 0.37, "isotope": "7Li", "quadrupole_coupling_size_MHz": 0.02, "highest_NQR_line_MHz": 0.01}, "Li2": {"Vzz_1e21_V_per_m2": 0.012, "asymmetry": 0.33, "isotope": "7Li", "quadrupole_coupling_size_MHz": 0.011, "highest_NQR_line_MHz": 0.006}, "Y": {"Vzz_1e21_V_per_m2": 1.37, "asymmetry": 0.69}, "Sc": {"Vzz_1e21_V_per_m2": 0.44, "asymmetry": 0.69, "Vzz_axis": "at 84° to its shortest bond (to S)", "isotope": "45Sc", "quadrupole_coupling_size_MHz": 2.36, "highest_NQR_line_MHz": 0.48}, "S1": {"Vzz_1e21_V_per_m2": 1.81, "asymmetry": 0.26, "isotope": "33S", "quadrupole_coupling_size_MHz": 3.03, "highest_NQR_line_MHz": 1.53}, "S2": {"Vzz_1e21_V_per_m2": -1.89, "asymmetry": 0.53, "isotope": "33S", "quadrupole_coupling_size_MHz": 3.17, "highest_NQR_line_MHz": 1.66}}}, "structure": {"cell": {"a": 6.509, "b": 3.802, "c": 6.589, "beta": 109.71}, "sites": [["Li", "1a", 0, 0, 0], ["Li", "1f", 0, 0.5, 0.5], ["Y", "1e", 0.5, 0.5, 0], ["Sc", "1g", 0.5, 0, 0.5], ["S", "2m", 0.2524, 0, 0.7389], ["S", "2n", 0.2584, 0.5, 0.2638]], "relaxed_in": "r²SCAN", "starting_structure": "a calculated one from the Alexandria database"}, "ground_state": {"method": "r²SCAN", "program": "dft", "energy_above_hull_meV_per_atom": 13, "magnetic_order": "none"}, "run_times": {"this_property": ["r²SCAN single point with electric field gradients (8 atoms, 250 k-points): 10 s on 4 vCPUs (Intel Xeon)."]}}